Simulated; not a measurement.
{"formula": "EuDyPd2In4", "space_group": "Amm2", "property": "relaxed structure and formation energy", "method": {"name": "r²SCAN", "program": "our DFT code", "known_error": "On compounds of trivalent lanthanides with 4f in the core in our tests, it missed measured volumes by 1.5% and five formation enthalpies by 0.1 eV per atom on average."}, "notes": ["A learned potential took the relaxation's first steps, and DFT finished it. No distortion of lower symmetry was looked for, except any that an order of spins or orbitals brings, so the crystal may be unstable against one.", "The hull is built from a list of measured and predicted phases of these elements, in the same method. Most of those were relaxed by a learned potential and then loosely by DFT, which in a few left the potential's cell as it was.", "The states at the Fermi level are averaged over about 0.1 eV.", "A label such as Pd1 counts that element's sites, in the structure's order.", "Our list of phases has no other structure of this formula, so none was compared.", "Dy is calculated as trivalent, with its 4f electrons held in the core, so their moment and levels are left out. Its PAW file is pslibrary's, regenerated with an added f projector that was set by agreement with VASP.", "r²SCAN can choose the wrong magnetic order in a metal."], "caution": "Some of these results are doubtful; see the notes after them.", "structure": {"cell": {"a": 7.643, "b": 4.518, "c": 10.499}, "sites": [["Eu", "2a", 0, 0, 0], ["Dy", "2b", 0.5, 0, 0.1421], ["Pd", "2a", 0, 0, 0.2825], ["Pd", "2b", 0.5, 0, 0.8594], ["In", "4c", 0.2024, 0, 0.7112], ["In", "4c", 0.3042, 0, 0.4287]], "relaxed_in": "r²SCAN", "before_relaxation": {"source": "a calculated one from the Open Quantum Materials Database", "space_group": "Amm2", "cell": {"a": 7.806, "b": 4.505, "c": 10.434}, "sites": [["Eu", "2a", 0, 0, 0], ["Dy", "2b", 0.5, 0, 0.1409], ["Pd", "2a", 0, 0, 0.2838], ["Pd", "2b", 0.5, 0, 0.8558], ["In", "4c", 0.2006, 0, 0.7113], ["In", "4c", 0.3031, 0, 0.4286]]}}, "values": {"formation_energy_eV_per_atom": -0.725, "energy_above_hull_meV_per_atom": 21, "band_gap_eV": 0.0, "states_at_fermi_level_per_eV_per_atom": 0.61, "unenhanced_sommerfeld_coefficient_mJ_per_K2_per_mol_of_atoms": 1.43, "density_g_per_cm3": 9.04, "volume_Å3_per_atom": 22.66, "magnetic_order_without_the_4f_moments_of_Dy": "ferromagnetic", "kind_of_order_is_decided_in_this_method": false, "net_moment_without_the_4f_moments_of_Dy_μB_per_formula_unit": 7.25, "dimensions_of_bonding": 3, "is_polar": true, "nearest_neighbours_Å": {"Pd–In": 2.76, "Dy–Pd": 2.97, "Eu–Pd": 2.97}, "neighbours": {"Eu": "3 Pd (1 at 2.97 and 2 at 3.21 Å) and 10 In (4 at 3.33, 2 at 3.40 and 4 at 3.52 Å)", "Dy": "3 Pd (1 at 2.97 and 2 at 3.21 Å) and 10 In (4 at 3.29, 2 at 3.36 and 4 at 3.52 Å)", "Pd1": "6 In (2 at 2.79 and 4 at 2.84 Å) and 3 Eu (1 at 2.97 and 2 at 3.21 Å)", "Pd2": "6 In (2 at 2.76 and 4 at 2.81 Å) and 3 Dy (1 at 2.97 and 2 at 3.21 Å)", "In1": "3 Pd (1 at 2.76 and 2 at 2.84 Å), 4 In (1 at 3.07, 1 at 3.09 and 2 at 3.31 Å), 2 Dy at 3.29 Å and 3 Eu (1 at 3.40 and 2 at 3.52 Å)", "In2": "3 Pd (1 at 2.79 and 2 at 2.81 Å), 4 In (1 at 2.99, 1 at 3.07 and 2 at 3.31 Å), 2 Eu at 3.33 Å and 3 Dy (1 at 3.36 and 2 at 3.52 Å)"}, "lowest_mixture_of_other_formulas": [{"formula": "DyPdIn2", "space_group": "I4mm", "share_of_atoms": 0.5, "formation_energy_eV_per_atom": -0.77, "structure_is_from": "the Materials Project"}, {"formula": "EuPdIn2", "space_group": "Cmcm", "share_of_atoms": 0.5, "formation_energy_eV_per_atom": -0.724, "structure_is_from": "the Materials Project"}], "energy_above_that_mixture_meV_per_atom": 21}, "notes_on_the_results": {"notes": ["The formation energy is relative to distorted bcc Eu (antiferromagnetic in r²SCAN), hcp Dy (with weak ferromagnetic 5d moments in r²SCAN; another order or stacking of that metal may lie slightly lower), fcc Pd (ferromagnetic in r²SCAN, unlike the real metal; the moments lower it by about 10 meV per atom) and tetragonal In.", "Formation energies here have false steps from one lanthanide to the next. The energy above the hull mostly cancels these steps. r²SCAN puts Eu's filled 4f levels too high, which narrows the gap of a compound of divalent Eu or closes it, and its volume can be 5% too small. These calculations overstate the lanthanides' contraction. In our r²SCAN tests against measured cells, insulators' volumes were typically 2% too large with Pr or Nd and 1 to 2% too small with Dy to Tm, against 0.5% too large with Y, La or Lu.", "The magnetic order is undecided, since the lowest states are too close to rank with confidence."]}, "run_times": {"relaxation_and_ground_state": ["The learned potential PET-OMat, first guess at the structure, which DFT may not use (8 atoms): 9 s on 4 vCPUs (AMD EPYC).", "Our DFT code, r²SCAN single point, 6 runs (8 atoms, spin-polarised): from 65 s (75 k-points) to 2.6 min (320 k-points, light settings) on 4 vCPUs (Intel Xeon), summing to 12 min.", "Our DFT code, r²SCAN single point, 10 runs (spin-polarised): from 47 s (16 atoms, 120 k-points, light settings) to 3.4 min (32 atoms, 72 k-points, light settings) on 16 vCPUs, summing to 17 min.", "Our DFT code, r²SCAN relaxation (8 atoms, 240 k-points, spin-polarised, 7 steps): 2.6 min on 16 vCPUs (Intel Xeon).", "Our DFT code, r²SCAN single point with band energies (8 atoms, 576 k-points, bands at 244 k-points, spin-polarised): 2.8 min on 16 vCPUs (AMD EPYC).", "Together these used 6.8 vCPU-hours."]}}